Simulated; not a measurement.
{"formula": "CaZn2Si2", "space_group": "I4/mmm", "property": "vacancy", "of": {"defect": "Si vacancy", "charge": 0}, "method": {"name": "r²SCAN supercell, relaxed in a fixed cell", "program": "dft", "known_error": "In 25 pure metals the vacancy's energy was 0.3 eV from the measured one on average and up to 1.1 eV off; no alloy or metallic compound was checked, and of magnetic compounds only two oxides, whose O vacancies were 0.3 and 0.9 eV too high."}, "notes": ["It is in a supercell of 50 atoms that repeats every 9.4 Å.", "Its cell was run without spin, so no moment was looked for. The defect shifts the Fermi level of so small a cell, so the energy can lie 0.5 eV above a lone defect's."], "caution": "Some of these results are doubtful; see the notes after them.", "structure": {"cell": {"a": 4.204, "c": 10.121}, "sites": [["Ca", "2a", 0, 0, 0], ["Zn", "4d", 0, 0.5, 0.25], ["Si", "4e", 0, 0, 0.3844]], "relaxed_in": "r²SCAN", "starting_structure": "a calculated one from the Materials Project"}, "values": {"formation_energy_with_its_atom_put_in_its_element_eV": 0.67, "the_same_with_no_atom_moved_eV": 1.03, "element_as": "Si (space group Fd-3m)", "change_of_net_moment_muB": null}, "ground_state": {"method": "r²SCAN", "program": "dft", "energy_above_hull_meV_per_atom": 10, "magnetic_order": "none"}, "notes_on_the_results": {"notes": ["The energy with no atom moved is rough, since it adds the gain by relaxing as found on the relaxation's coarser k-points.", "Relaxing moves the nearest atoms: 1 Si by 0.18 Å inwards; 4 Zn by 0.19 Å inwards.", "The final run's finer k-points lowered the vacancy's energy by 0.14 eV, which is included. A learned potential (PET-OMat) gave DFT its first guess, and found no other low minimum by pushing the atoms around this vacancy.", "The crystal lies above a mixture that has elemental Si, so Si's chemical potential in it may be above the element's, which would raise the energy by as much."]}, "run_times": {"this_property": ["The learned potential PET-OMat, relaxations of a supercell with a vacancy (49 atoms, 1 defect position): 24 s on 16 vCPUs (AMD EPYC).", "r²SCAN relaxation in a fixed cell, 2 runs (18 k-points): 32 s (49 atoms, 5 steps) and 47 s (50 atoms, 6 steps) on 16 vCPUs (AMD EPYC).", "r²SCAN single point, 4 runs: from 22 s (5 atoms, 1,750 k-points) to 3.1 min (49 atoms, 175 k-points) on 16 vCPUs, summing to 6.8 min.", "r²SCAN single point (5 atoms, 180 k-points): 9 s on 4 vCPUs (AMD EPYC).", "Together these used 2.3 vCPU-hours.", "Its runs, timed or not, include those on the perfect crystal, but not any shared ones behind its element's energy."]}}